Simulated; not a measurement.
{"formula": "HfTi3Pd12", "space_group": "P4/mmm", "property": "optical response and colour of a metal", "method": {"name": "r²SCAN", "program": "dft", "known_error": "In our tests on 21 metals, its reflectance near 633 nm missed the measured one by 4 percentage points in the median, but by 19 to 28 in copper, TiN and AuAl₂, and in an earlier test by 38 in VN."}, "notes": ["The spectrum is that of independent particles, without local fields or spin–orbit coupling. The free electrons' damping isn't calculated, but taken as 0.1 eV. The transitions between bands are smeared by 0.1 eV, and their lifetimes, which would smooth peaks and dips, are left out.", "A reflectance is a flat surface's at normal incidence, and the colour is that of its mirror reflection in daylight. They and ε are means over polarisations. The film is free-standing and has that mean ε, and the sunlight is AM1.5G. The sphere is far smaller than the wavelength, and a value for a range is a mean over photon energy. The dip is the lowest clear local minimum from 390 to 750 nm, and its place is only rough.", "The lowest plasmon is taken as the first energy at which ε₁ rises through zero with an ε₂ under 2, or under 5 if that zero is sharp. The strongest peak of energy loss can lie far higher. Over 8 eV ε₁ often grazes zero, so the plasmon can be many eV wide, and another zero could have counted. Its energy hasn't been tested against measurement."], "structure": {"cell": {"a": 3.919, "c": 15.634}, "sites": [["Hf", "1a", 0, 0, 0], ["Ti", "1b", 0, 0, 0.5], ["Ti", "2g", 0, 0, 0.2535], ["Pd", "1c", 0.5, 0.5, 0], ["Pd", "1d", 0.5, 0.5, 0.5], ["Pd", "2h", 0.5, 0.5, 0.2527], ["Pd", "4i", 0, 0.5, 0.1291], ["Pd", "4i", 0, 0.5, 0.3762]], "relaxed_in": "r²SCAN", "starting_structure": "a calculated one from the Alexandria database"}, "values": {"unscreened_plasma_energy_of_free_electrons_eV": 2.24, "least_unscreened_plasma_energy_over_polarisations_eV": 1.87, "polarisation_of_plasmon_and_onset": "across c", "lowest_plasmon_eV": 9.27, "interband_onset_eV": null, "reflectance_percent": {"450 nm": 57, "550 nm": 66, "633 nm": 65, "650 nm": 64}, "permittivity_at_633_nm": {"ε1": 11, "ε2": 50}, "dip_in_reflectance": {"wavelength_nm": 460, "reflectance_percent": 57}, "interband_ε2": {"0.5 eV": 16, "0.75 eV": 15, "1 eV": 21, "1.25 eV": 28, "1.5 eV": 45, "2 eV": 50, "3 eV": 32, "5 eV": 6.8}, "colour_CIELAB": {"L*": 84, "a*": -1, "b*": 6, "C*": 6}, "sunlight_absorbed_by_an_opaque_piece_percent": 40, "daylight_through_a_10_nm_film_percent": 10, "width_of_hyperbolic_range_eV": 0.0, "absorption_of_a_small_sphere_in_water_um2_per_um3": {"400 to 700 nm": 8.0, "700 to 1350 nm": 1.8}, "mean_interband_ε2_from_800_to_2500_nm": 25}, "ground_state": {"method": "r²SCAN", "program": "dft", "energy_above_hull_meV_per_atom": 12, "magnetic_order": "none"}, "notes_on_the_results": {"notes": ["The free electrons' plasma energy is 2.24 eV (2.4 across c and 1.9 along c). The plasmon is given for light polarised across c, where the crystal conducts best. That polarisation's ε₁ first rises through zero at 0.37 eV, but with an ε₂ of 26 that is too damped to count as a plasmon. The lowest zero that is sharp, or has little loss, is the plasmon at 9.27 eV.", "Up to 8 eV, the mean ε₂ of the transitions between bands has local peaks of 49 at 1.9 eV and 32 at 3.0 eV. For light polarised across c, the ε₂ of the transitions between bands is already over 1 at 0.3 eV, the lowest energy that is looked at, so no onset is given. A clear window, in which it stays under 1 just above the plasmon, is looked for only where the plasmon lies under 5 eV.", "The absorption of a small sphere of it in water has no strong, clear peak between 0.5 and 5 eV, but rises to 76 μm² per μm³ by 5 eV. The sphere's plasmon needs ε₁ near −3.5 and a small ε₂."]}, "run_times": {"this_property": ["r²SCAN single point with independent-particle optics (16 atoms, 256 k-points, 128-point k-mesh for the optics, 295 bands, k·p interpolation between the k-points): 8.0 min on 4 vCPUs (Intel Xeon)."]}}